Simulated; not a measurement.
{"case": "O in place of As at the interface of Ag(110) on GaAs(110)", "method": "The results below are calculated by density functional theory, and not measured. Each follows the name of its functional. The learned potential PET-MAD relaxed 54 starting structures. From its lowest, undistorted sites and displacements of the best, r²SCAN in our DFT code (PAW, 500 eV, Gaussian smearing of 0.1 eV) relaxed 14 to 0.02 eV/Å on a shifted 3×3 k-mesh, and gave the listed sites' values on 6×6. The slab has a dipole correction. Its two ends are held, at the distance that PET-MAD's relaxation or else the clean cell gave, unless r²SCAN's stress across it was over 0.3 GPa and so reset that. HSE06, also in our DFT code, ran on the whole cell at r²SCAN's structures. Its value is its difference from r²SCAN on 4×4, added to r²SCAN's. Taking that on 3×3 instead moves the energies and shifts that are given by up to 0.03 eV. For 3 of HSE06's sites our DFT code warned that a state with a gap or unpaired electrons might lie lower, which wasn't pursued. Band edges are the bulk crystal's in the same functional, placed in the cell by the potential at its atoms. For the lower density, only each region's lowest site, and any undistorted rival of a distorted one, were relaxed again by r²SCAN in a wider cell, with spin where they had it and values on 3×3. The meshes leave a change of under about 0.03 eV between the densities unresolved. A site has spin only where a moment is given. Nothing has spin–orbit coupling.", "check_against_measurements": "Too few measurements were found to check this method on compounds: r²SCAN missed 5 measured shifts of the barrier, all but one by hydrogen at an unknown density, by 0.06 eV (root mean square), against 0.14 eV for guessing no change. At contacts on Si and Ge the same method failed its checks of both segregation energies and shifts. No measurement tested a segregation or partition energy at a contact on a compound, which site is lowest, the barriers themselves, or any value in HSE06 or at the lower density.", "numerical_checks": "In 24 cases at contacts, r²SCAN single points in VASP came within 0.08 eV of our DFT code's for one segregation energy each and any shift, and a finer k-mesh moved those by up to 0.04 eV. A longer search found no lower site for that energy but for a form of Se in Si that only a dense sheet can take. A slab thinner by a fifth moved four dopants' energies at one contact by up to 0.07 eV from the semiconductor's interior and 0.13 eV from the metal's.", "limits": "This is one ordered interface at 0 K, with one dopant atom in each cell. It has no steps, dislocations, vacancies, clusters or second phases, which can dominate a real sample, and nothing tests whether so much of the dopant would dissolve.", "interface": "Calculated figures here are r²SCAN's, unless another method is named. Ag (fcc, space group Fm-3m, with a = 4.11 Å before straining) is laid with its (110) face on GaAs(110), and its [0 0 1] direction along the semiconductor's [1 −1 0]. The semiconductor has r²SCAN's own lattice, and the contact is strained to fit it, by −2.4% both along that direction and across it. That leaves it under a mean compression of 2.5 GPa, which a relaxed film lacks. That stress raises a dopant's energy inside the contact by about 0.08 eV for each 5 Å³ that it adds, and does the opposite for one that shrinks the crystal. This orientation was picked because it fits a small cell, and needn't be the one in which a real film grows. The GaAs ends in a plane of 2 Ga and 2 As. The next plane has 2 Ag, and the one over it 4 Ag. The bonds from the semiconductor to the contact, up to 1.2 times the sum of the covalent radii, are 4 Ga–Ag of 2.59 to 2.78 Å and 4 As–Ag of 2.62 to 2.81 Å. The slab has 30 Å of the semiconductor under 15 Å of the contact. The contact's far face is held on the strained crystal's sites, and is bare. Hydrogen closes every bond of the semiconductor's far face. The learned potential PET-MAD searched over where the contact begins and how the two lie, with single atoms of Ag added or removed, and r²SCAN relaxed 9 of its lowest structures. The lowest of those was taken. Short anneals with that potential then found no lower arrangement of the same atoms. The search may have missed a lower structure, and kept only abrupt ones, so any mixing or further reaction of the two crystals is left out. The structure wasn't compared with a measured one.", "definitions": "The segregation energy is that of the cell with O on the lowest site found at the interface, less that with it on the lowest found in one side's interior, both in place of As. It is negative where the dopant prefers the interface, which reaches from about 3.7 Å under the boundary to 4.2 Å over it. The boundary is the height at which GaAs, below, meets Ag. The energies in sites count from that lowest site at the interface. Every cell is neutral and has one dopant, so in an interior too the dopants form a sheet. Its carriers can pass to the other side, 1 to 2 nm away, so that reference isn't a bulk crystal's at a set Fermi level. The shift is the doped cell's barrier for electrons less the clean cell's, from the electrostatic potential at the deep atoms of each side, so that it includes any band bending in the first 1 to 2 nm. The barrier for holes changes by as much the other way. A barrier lies between the Fermi level and a band edge of bulk GaAs, and is negative where the Fermi level is in that band. It wasn't tried in place of Ga or Ag or as an interstitial, where it may lie lower.", "dopant_density_in_1e14_per_cm2": 2.2, "segregation_energy_eV": {"from the interior of GaAs": {"r2SCAN": -1.36, "HSE06": -1.45}}, "electron_barrier_shift_eV": {"r2SCAN": -0.08, "HSE06": -0.09}, "lowest_site_at_the_interface": {"relaxed_in": "r2SCAN", "place": "the first atomic layer of GaAs", "sort": "in place of As", "height_over_the_boundary_A": -1.3, "neighbours": "3 Ga at 1.92 to 2.01 Å", "replaces_atom": 60, "moved_off_that_site_A": 0.7}, "barriers_eV": {"r2SCAN": {"clean": {"for electrons": 0.58, "for holes": 0.38}, "doped": {"for electrons": 0.5, "for holes": 0.46}}, "HSE06": {"clean": {"for electrons": 0.81, "for holes": 0.54}, "doped": {"for electrons": 0.72, "for holes": 0.63}}}, "at_a_lower_density_in_r2SCAN": {"dopant_density_in_1e14_per_cm2": 0.73, "segregation_energy_eV": {"from the interior of GaAs": -1.36}, "electron_barrier_shift_eV": -0.06, "neighbours_at_the_interface": "3 Ga at 1.94 to 2.03 Å"}, "sites": [{"relaxed_in": "r2SCAN", "place": "the interior of GaAs", "sort": "in place of As", "height_over_the_boundary_A": -16.7, "neighbours": "3 Ga at 1.98 to 2.06 Å", "replaces_atom": 30, "counts_as_the_interface": false, "energy_eV": {"r2SCAN": 1.36, "HSE06": 1.45}, "raises_the_upper_ends_levels_against_the_lowers_by_eV": {"r2SCAN": 0.45}}, {"relaxed_in": "r2SCAN", "place": "the fifth atomic layer of GaAs", "sort": "in place of As", "height_over_the_boundary_A": -8.7, "neighbours": "3 Ga at 1.98 to 2.06 Å", "replaces_atom": 38, "moved_off_that_site_A": 0.4, "counts_as_the_interface": false, "energy_eV": {"r2SCAN": 1.29}, "raises_the_upper_ends_levels_against_the_lowers_by_eV": {"r2SCAN": 0.48}}, {"relaxed_in": "r2SCAN", "place": "the second atomic layer of GaAs", "sort": "in place of As", "height_over_the_boundary_A": -3.2, "neighbours": "3 Ga at 1.95 to 2.04 Å", "replaces_atom": 58, "moved_off_that_site_A": 0.6, "counts_as_the_interface": true, "energy_eV": {"r2SCAN": 0.51, "HSE06": 0.44}, "electron_barrier_shift_eV": {"r2SCAN": -0.18, "HSE06": -0.21}}, {"relaxed_in": "r2SCAN", "place": "the first atomic layer of GaAs", "sort": "in place of As", "height_over_the_boundary_A": -1.3, "neighbours": "3 Ga at 1.92 to 2.01 Å", "replaces_atom": 60, "moved_off_that_site_A": 0.7, "counts_as_the_interface": true, "energy_eV": {"r2SCAN": 0.0, "HSE06": 0.0}, "electron_barrier_shift_eV": {"r2SCAN": -0.08, "HSE06": -0.09}}], "change_in_an_electrons_potential_energy": {"about": "In r²SCAN, with the dopant on that lowest site: the median over the other atoms in slices of 4 Å, against the deep atoms of GaAs.", "height_over_the_boundary_A": [-30, -26, -22, -18, -14, -10, -6, -2, 2, 6, 10, 14], "eV": [0.0, 0.0, 0.0, 0.0, 0.0, 0.01, 0.01, 0.0, 0.1, 0.08, 0.08, 0.08]}, "structures": {"about": "Cartesian positions in Å, both relaxed in r²SCAN. The doped one has the lowest site at the interface, and began from PET-MAD's relaxed structure. Atoms count from 1.", "cell": [[4.007, 5.6668, 0.0], [-4.007, 5.6668, 0.0], [0.0, 0.0, 60.4592]], "boundary_z": 38.57, "held_atoms": [1, 2, 3, 4, 11, 12, 13, 14, 21, 22, 23, 24, 88, 89, 95, 96, 102, 103, 109, 110], "clean": ["Ga -0.028 11.246 7.783", "As -2.031 6.986 7.973", "Ga 1.976 2.842 9.894", "As -0.028 9.918 9.851", "Ga 3.982 5.660 11.856", "As -2.029 7.076 11.876", "Ga 1.980 2.829 13.872", "As -0.023 9.913 13.862", "Ga 3.986 5.662 15.865", "As -2.025 7.079 15.871", "Ga -0.028 5.579 7.782", "As 1.976 6.986 7.973", "Ga 1.976 8.509 9.893", "As -0.028 4.252 9.850", "Ga -0.025 5.660 11.856", "As 1.978 7.076 11.876", "Ga 1.980 8.496 13.872", "As -0.023 4.246 13.862", "Ga -0.021 5.662 15.865", "As 1.982 7.079 15.871", "H -0.028 10.372 6.501", "H -2.032 7.871 6.754", "H -0.028 4.705 6.500", "H 1.976 7.870 6.754", "Ga 1.984 2.829 17.872", "As -0.019 9.913 17.869", "Ga 3.990 5.662 19.872", "As -2.021 7.080 19.874", "Ga 1.988 2.829 21.876", "As -0.015 9.914 21.874", "Ga 3.994 5.663 23.877", "As -2.017 7.081 23.878", "Ga 1.992 2.830 25.881", "As -0.011 9.914 25.880", "Ga 3.997 5.664 27.883", "As -2.013 7.081 27.884", "Ga 1.996 2.831 29.887", "As -0.008 9.915 29.886", "Ga 1.984 8.496 17.872", "As -0.019 4.247 17.869", "Ga -0.017 5.663 19.872", "As 1.986 7.080 19.874", "Ga 1.988 8.496 21.876", "As -0.015 4.247 21.875", "Ga -0.013 5.663 23.877", "As 1.990 7.081 23.878", "Ga 1.992 8.497 25.880", "As -0.011 4.247 25.880", "Ga -0.010 5.663 27.883", "As 1.994 7.081 27.884", "Ga 1.996 8.498 29.887", "As -0.008 4.248 29.886", "Ga 4.001 5.667 31.888", "As -2.009 7.083 31.891", "Ga 2.003 2.837 33.893", "As -0.002 9.916 33.890", "Ga 3.990 5.670 35.896", "As -2.007 7.099 35.913", "Ga 2.005 2.817 37.994", "As 0.007 9.939 37.948", "Ga -0.006 5.667 31.888", "As 1.998 7.083 31.891", "Ga 2.003 8.504 33.893", "As -0.002 4.250 33.890", "Ga -0.017 5.670 35.896", "As 2.000 7.099 35.913", "Ga 2.005 8.484 37.994", "As 0.007 4.272 37.948", "Ag 3.066 4.919 40.509", "Ag 1.040 6.360 42.036", "Ag -0.950 7.776 43.497", "Ag -0.941 4.919 40.509", "Ag -1.020 2.126 40.489", "Ag 1.029 9.185 41.992", "Ag 3.034 4.931 43.473", "Ag -2.967 6.360 42.036", "Ag -0.950 2.109 43.497", "Ag 1.043 6.365 39.136", "Ag -1.020 7.793 40.489", "Ag 1.029 3.518 41.992", "Ag -0.973 4.931 43.473", "Ag -2.964 6.365 39.136", "Ag 1.045 3.523 45.007", "Ag -0.958 4.939 46.463", "Ag -2.964 6.355 47.982", "Ag -0.955 2.108 49.489", "Ag 1.046 9.189 50.964", "Ag 3.049 4.941 52.467", "Ag 1.044 6.358 53.959", "Ag 1.042 6.357 44.995", "Ag -0.962 7.772 46.478", "Ag 1.046 3.522 47.988", "Ag -0.963 4.941 49.484", "Ag -2.961 6.357 50.967", "Ag -0.958 2.108 52.467", "Ag 1.044 9.191 53.959", "Ag 1.045 9.189 45.007", "Ag 3.049 4.939 46.463", "Ag 1.044 6.355 47.982", "Ag -0.955 7.774 49.489", "Ag 1.046 3.522 50.964", "Ag -0.958 4.941 52.467", "Ag -2.963 6.358 53.959", "Ag -2.965 6.357 44.995", "Ag -0.962 2.106 46.478", "Ag 1.046 9.189 47.988", "Ag 3.045 4.941 49.484", "Ag 1.046 6.357 50.967", "Ag -0.958 7.775 52.467", "Ag 1.044 3.524 53.959"], "doped": ["Ga -0.028 11.246 8.093", "As -2.031 6.986 8.283", "Ga 1.976 2.842 10.204", "As -0.028 9.918 10.161", "Ga 3.988 5.654 12.168", "As -2.022 7.070 12.185", "Ga 1.992 2.817 14.184", "As -0.011 9.901 14.171", "Ga 4.003 5.644 16.177", "As -2.007 7.061 16.181", "Ga -0.028 5.579 8.093", "As 1.976 6.986 8.284", "Ga 1.976 8.509 10.204", "As -0.028 4.252 10.161", "Ga -0.019 5.654 12.169", "As 1.985 7.070 12.184", "Ga 1.992 8.484 14.183", "As -0.011 4.234 14.171", "Ga -0.004 5.644 16.176", "As 2.000 7.061 16.179", "H -0.028 10.372 6.811", "H -2.032 7.871 7.064", "H -0.028 4.705 6.810", "H 1.976 7.870 7.064", "Ga 2.007 2.805 18.185", "As 0.004 9.889 18.178", "Ga 4.018 5.632 20.183", "As -1.992 7.050 20.184", "Ga 2.022 2.793 22.190", "As 0.019 9.877 22.183", "Ga 4.033 5.620 24.188", "As -1.978 7.039 24.192", "Ga 2.036 2.782 26.199", "As 0.034 9.865 26.188", "Ga 4.049 5.607 28.192", "As -1.964 7.029 28.204", "Ga 2.048 2.773 30.216", "As 0.051 9.850 30.190", "Ga 2.007 8.472 18.182", "As 0.004 4.223 18.177", "Ga 0.011 5.633 20.182", "As 2.015 7.050 20.181", "Ga 2.022 8.460 22.184", "As 0.018 4.211 22.182", "Ga 0.026 5.621 24.185", "As 2.030 7.037 24.182", "Ga 2.037 8.447 26.185", "As 0.032 4.199 26.184", "Ga 0.039 5.610 28.187", "As 2.045 7.024 28.182", "Ga 2.054 8.434 30.184", "As 0.044 4.190 30.185", "Ga 4.069 5.591 32.195", "As -1.952 7.025 32.230", "Ga 2.043 2.771 34.255", "As 0.076 9.833 34.193", "Ga 4.145 5.547 36.227", "As -1.911 7.109 36.360", "Ga 2.597 3.230 38.268", "O 0.226 9.795 37.523", "Ga 0.049 5.603 32.184", "As 2.063 7.003 32.176", "Ga 2.084 8.403 34.184", "As 0.049 4.192 34.182", "Ga 0.039 5.637 36.171", "As 2.104 7.007 36.224", "Ga 1.806 8.752 38.068", "As 0.108 4.193 38.177", "Ag 3.059 5.022 40.468", "Ag 1.056 6.444 42.049", "Ag -0.974 7.855 43.518", "Ag -1.010 5.042 40.515", "Ag -1.027 2.230 40.478", "Ag 1.040 9.288 42.040", "Ag 3.037 5.012 43.510", "Ag -3.014 6.458 41.974", "Ag -0.954 2.200 43.519", "Ag 0.997 6.512 39.134", "Ag -0.958 7.909 40.600", "Ag 1.016 3.623 42.002", "Ag -0.983 5.036 43.481", "Ag -2.986 6.546 39.090", "Ag 1.035 3.596 45.016", "Ag -0.967 5.000 46.470", "Ag -2.965 6.401 47.989", "Ag -0.961 2.133 49.492", "Ag 1.042 9.205 50.971", "Ag 3.049 4.941 52.467", "Ag 1.044 6.358 53.959", "Ag 1.040 6.426 45.003", "Ag -0.969 7.827 46.481", "Ag 1.039 3.564 47.995", "Ag -0.963 4.970 49.493", "Ag -2.964 6.372 50.968", "Ag -0.958 2.108 52.467", "Ag 1.044 9.191 53.959", "Ag 1.036 9.263 45.013", "Ag 3.043 4.999 46.492", "Ag 1.036 6.400 47.992", "Ag -0.958 7.801 49.492", "Ag 1.045 3.537 50.972", "Ag -0.958 4.941 52.467", "Ag -2.963 6.358 53.959", "Ag -2.977 6.425 44.986", "Ag -0.968 2.163 46.488", "Ag 1.043 9.236 47.990", "Ag 3.043 4.971 49.492", "Ag 1.046 6.372 50.971", "Ag -0.958 7.775 52.467", "Ag 1.044 3.524 53.959"]}, "run_times": ["r²SCAN relaxation in our DFT code, 16 runs (110 atoms): 247 to 946 s each on 16 vCPUs (AMD EPYC).", "search of the dopant's sites with the learned potential PET-MAD (110 atoms): 144 s on 16 vCPUs (Intel Xeon).", "r²SCAN single point in our DFT code, 16 runs (110 atoms): 127 to 395 s each on 16 vCPUs (AMD EPYC).", "HSE06 single point in our DFT code, 4 runs (110 atoms): 407 to 784 s each on 60 vCPUs (Intel Xeon).", "HSE06 single point in our DFT code, 4 runs (110 atoms): 231 to 367 s each on 32 vCPUs (AMD EPYC).", "r²SCAN relaxation in our DFT code, 3 runs (330 atoms): 375 to 836 s each on 32 vCPUs (AMD EPYC).", "r²SCAN single point in our DFT code, 3 runs (330 atoms): 328 to 706 s each on 60 vCPUs (Intel Xeon).", "r²SCAN band edges of a bulk crystal in our DFT code, 2 runs (2 atoms): 5 to 7 s each on 16 vCPUs (AMD EPYC).", "HSE06 band edges of a bulk crystal in our DFT code (2 atoms): 8 s on 16 vCPUs (AMD EPYC)."]}